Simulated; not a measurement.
{"formula": "La2ZnTiO6", "space_group": "P2_1/c", "property": "lattice thermal conductivity", "of": {"temperature_K": 600}, "method": {"name": "the phonons' Boltzmann equation with three-phonon, four-phonon and isotope scattering, and wave-like tunnelling between branches, on forces from r²SCAN", "program": "The DFT code, phono3py 4.13 and FourPhonon 1.3, with our own scripts for the force constants", "known_error": "In our tests near 300 K, some in PBEsol, crystals that were too anharmonic for this method or had imaginary modes came out at 0.3 to 4 times the measured value."}, "notes": ["Wavevectors q are in the reciprocal axes of the conventional cell.", "The remaining notes are on the crystal's structure and ground state.", "In a wide-gap oxide of Ti, V, Nb, Ta, Mo or W, the gap in r²SCAN is typically 0 to 15% below the measured edge of absorption, by our tests."], "caution": "Some of these results are doubtful; see the notes after them.", "values": {"conductivity_W_per_m_K": null}, "structure": {"cell": {"a": 5.568, "b": 5.629, "c": 9.651, "beta": 125.17}, "sites": [["La", "4e", 0.2572, 0.0387, 0.7492], ["Zn", "2a", 0, 0, 0], ["Ti", "2d", 0.5, 0, 0.5], ["O", "4e", 0.1773, 0.0205, 0.2588], ["O", "4e", 0.2628, 0.7023, 0.0421], ["O", "4e", 0.3433, 0.2192, 0.0446]], "relaxed_in": "r²SCAN", "starting_structure": "a measured one from the Crystallography Open Database"}, "ground_state": {"method": "r²SCAN", "program": "dft", "energy_above_hull_meV_per_atom": 0, "magnetic_order": "none"}, "notes_on_the_results": {"notes": ["The conductivity isn't settled, since at 600 K the calculated widths of its phonons are on average 8.4% of their frequencies, and we trust this perturbation theory only up to 8%. The fitted force constants give no imaginary phonon.", "The solution itself came to 1.93 W/(m K), as a mean over directions. That and the figures below may be far off, and count as no values. In our tests, crystals that were too anharmonic mostly came out at 0.4 to 0.9 times their measured conductivities, but CuI at 4 times. The force constants were fitted to the forces in 70 randomly displaced supercells, with Born charges found by perturbation theory with r²SCAN.", "By direction, the solution came to 2.11 W/(m K) along a, 1.69 along b and 2.09 along c, and its principal values are 1.69, 1.96 and 2.14. The lowest lies along b.", "The heat capacity is 3.17 MJ/(m³ K). In displacements as large as classical thermal motion's, the cubic forces are 21% of the harmonic ones. The strongest bonds set that figure, which says little of a loosely held atom. Over all the modes, most of which carry little heat, the phonons' widths are on average 8.4% of their frequencies. Four-phonon collisions make 11% of the scattering of those that carry the heat.", "Half of the heat is carried by phonons below 53 cm⁻¹, and nine tenths below 201, in a spectrum that reaches 698. Half is carried by free paths of over 14 nm, in modes that hold 0.36% of the heat capacity. Half is carried by phonons that are faster than 2.8 km/s, and half by those that live longer than 4.3 ps. These medians follow whichever modes still carry the heat, so more scattering can raise them.", "By frequency, in steps of 50 cm⁻¹ from zero, the shares of the heat are 35, 44, 5, 6, 3, 1, 1 and 1%, with 4% above 400. By branch, counted from the lowest at each wavevector, the first 6 carry 20, 29, 25, 2, 1 and 1%, and the other 54 together 22%.", "These are the 8 modes with the largest shares of the heat on this mesh of 315 wavevectors, each with its number of equivalent wavevectors, its frequency, speed and lifetime, and their joint share: branch 3 at q = (1/9, 0, −1/5), ×2, 50 cm⁻¹, 6.3 km/s, 12 ps, 6.8%; branch 3 at q = (1/9, 0, 0), ×2, 53 cm⁻¹, 6.1 km/s, 10 ps, 5.8%; branch 2 at q = (0, 1/7, 0), ×2, 32 cm⁻¹, 3.5 km/s, 20 ps, 4.4%; branch 3 at q = (0, 0, 1/5), ×2, 51 cm⁻¹, 5.9 km/s, 5.1 ps, 2.7%; branch 1 at q = (0, 0, 1/5), ×2, 30 cm⁻¹, 3.4 km/s, 15 ps, 2.7%; branch 2 at q = (0, 0, 1/5), ×2, 31 cm⁻¹, 3.4 km/s, 14 ps, 2.5%; branch 2 at q = (1/9, 1/7, 0), ×4, 38 cm⁻¹, 3.1 km/s, 8.5 ps, 2.3%; branch 2 at q = (1/9, 1/7, −1/5), ×4, 38 cm⁻¹, 3.3 km/s, 7.4 ps, 2.2%. The modes nearest Γ also stand for the longer waves that the mesh misses, so their shares, and those of the lowest frequencies, depend on the mesh.", "It would be 8% higher without four-phonon scattering, the same with one isotope of each element, and the same by relaxation times. Tunnelling between modes gives 37% of it, or 0.72 W/(m K), which is left out of the shares of the heat above. Our own correction for the longest sound waves, which phono3py's mesh samples poorly, gives 12% of the conductivity. In grains of 100 nm, whose walls scatter every phonon, it is 1.69 W/(m K), or 88% as much. Of the heat in those grains, tunnelling aside, half is carried below 60 cm⁻¹ and nine tenths below 238, and the lowest three branches carry 68%. With the bulk crystal's tunnelling, the conductivity within such a grain is 1.82 W/(m K) along a, 1.52 along b and 1.81 along c. Tunnelling isn't calculated again for the mean values without four-phonon scattering, with one isotope of each element and in grains, but is held at 0.72 W/(m K).", "By the fitted force constants, the lowest optical mode at Γ is 83 cm⁻¹, with 91% of its kinetic energy on La; and the lowest mode of the waves that double the cell, at q = (1/2, 1/2, 1/2), is 64 cm⁻¹, with 84% of its kinetic energy on La.", "At 600 K its phonons are strongly damped. Heat then also shifts their frequencies, which is left out, and can change the value by a third or more.", "A separate calculation of its harmonic spectrum, by frozen waves, found no imaginary mode at its own wavevectors."]}, "run_times": {"this_property": ["Drawing of randomly displaced supercells: 2 s on 4 vCPUs (AMD EPYC).", "r²SCAN single point, 74 runs: from 10 s (60 atoms, 6 k-points) to 36 s (100 atoms, 2×2×2 k-mesh) on 16 vCPUs (AMD EPYC), summing to 22 min.", "r²SCAN DFPT permittivity and Born charges with their ground state (20 atoms, 36 k-points, further k-points of its own for the field's response): 18 s on 16 vCPUs (AMD EPYC).", "phono3py and FourPhonon, phonon Boltzmann transport with three-phonon scattering and randomly sampled four-phonon processes, after a fit of force constants to given forces (20 atoms, 315 three-phonon q-points): 4.7 min on 16 vCPUs (AMD EPYC).", "Together these used 7.3 vCPU-hours."]}}